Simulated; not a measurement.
{"formula": "CrCo5Al4", "space_group": "P4/mmm", "property": "plasma frequency and Fermi velocity", "method": {"name": "r²SCAN", "program": "The DFT code and BoltzTraP2 26.3.1", "known_error": "In our tests on 28 metals, its plasma frequencies missed the measured ones by 13% in the median and were mostly too high, most of all in the magnets Fe and FeSn, at 1.7 and 2.6 times the measured."}, "notes": ["BoltzTraP2 interpolated the bands from 180 irreducible k-points. The sums over the Fermi surface are at 300 K, without spin–orbit coupling. The plasma frequency is Drude's, unscreened. All electrons are taken to have one mean free path λ, which isn't calculated. Correlations that make electrons heavier are left out.", "These are the figures of the magnetic order that is given, and can change much with that order.", "The remaining notes are on the crystal's structure and ground state.", "r²SCAN puts the magnetic metals Cr, Fe and Co too low in energy beside many of their compounds, so one that has been made can seem unstable, most of all where that element is among its competing phases.", "r²SCAN can give a metal moments that are too large, or that the real one lacks, and can choose the wrong order."], "caution": "The crystal's structure or ground state is in some doubt; see the notes after the results.", "values": {"plasma_frequency_eV": 3.01, "rms_fermi_velocity_1e5_m_per_s": 3.21, "resistivity_times_mean_free_path_1e-16_ohm_m2": 20.7, "lowest_plasma_frequency_eV": 2.66, "highest_plasma_frequency_eV": 3.18, "resistivity_times_mean_free_path_along_best_axis_1e-16_ohm_m2": 19.9, "resistivity_times_mean_free_path_along_worst_axis_1e-16_ohm_m2": 22.7, "spin_polarisation_of_current_percent": 4}, "structure": {"cell": {"a": 2.824, "c": 14.262}, "sites": [["Cr", "1a", 0, 0, 0], ["Co", "1d", 0.5, 0.5, 0.5], ["Co", "2h", 0.5, 0.5, 0.0985], ["Co", "2h", 0.5, 0.5, 0.3016], ["Al", "2g", 0, 0, 0.1995], ["Al", "2g", 0, 0, 0.4003]], "relaxed_in": "r²SCAN", "starting_structure": "a calculated one from the Alexandria database"}, "ground_state": {"method": "r²SCAN", "program": "dft", "energy_above_hull_meV_per_atom": 43, "magnetic_order": "ferromagnetic", "kind_of_order_is_decided_in_this_method": false}, "notes_on_the_results": {"notes": ["The plasma frequency is 3.18 eV in the ab plane and 2.66 along c, with a root mean square of 3.01.", "The resistivity times λ is 19.9 × 10⁻¹⁶ Ω m² in the ab plane and 22.7 along c, with a harmonic mean of 20.7.", "The mean plasma frequency is 2.17 eV for the majority spin and 2.09 eV for the minority spin, which add in squares. In these sums the two spins have 0.32 and 0.06 states per eV and atom, with root-mean-square velocities of 2.52 and 5.69 × 10⁵ m/s. With one relaxation time, the current's spin polarisation is 4%, in favour of the majority spin.", "The remaining notes are on the crystal's structure and ground state.", "The magnetic order is undecided, since the lowest states are too close to rank with confidence."]}, "run_times": {"this_property": ["r²SCAN single point with band energies, 3 runs (10 atoms, 784 k-points, spin-polarised): from 17 s (bands at 84 k-points) to 34 s (bands at 320 k-points) on 16 vCPUs (AMD EPYC), summing to 84 s.", "BoltzTraP2, band interpolation and Boltzmann transport, 2 runs (10 atoms): 7 s (18 bands, 84 irreducible k-points) and 7 s (19 bands, 180 irreducible k-points) on 4 vCPUs (AMD EPYC).", "Together these used 23 vCPU-minutes."]}}